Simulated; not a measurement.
{"formula": "BaSrMgP2", "space_group": "Cmc2_1", "property": "Pockels effect", "method": {"name": "r²SCAN perturbation theory for χ⁽²⁾, the Raman tensors and the Born charges, and r²SCAN+rVV10 finite displacements for the vibrations at Γ, in a clamped cell at 0 K and at low optical frequency", "program": "The DFT code, with our own scripts for combining those by Veithen, Gonze and Ghosez's formula", "known_error": "In our tests on three crystals whose gaps in r²SCAN are under 1.5 eV, CdSe's r was 0.9 times the measured one, GaAs's 1.4 times, and CuCl's had the wrong sign."}, "notes": ["r is in Voigt's notation, with x, y and z along a, b and c. Symmetry gives the entries that aren't listed, and all change sign in the inverted crystal.", "Each largest value is over all polarisations of the light and directions of the field. The field's sense, which isn't given, is the one that makes r positive, and its parts' signs follow that.", "A field E changes the refractive index n by −n³rE/2.", "The remaining notes are on the crystal's structure and ground state.", "The gap in r²SCAN+rVV10 is typically 20 to 30% too narrow, by our tests."], "structure": {"cell": {"a": 4.344, "b": 16.009, "c": 8.121}, "sites": [["Ba", "4a", 0, 0.054, 0], ["Sr", "4a", 0, 0.2009, 0.3403], ["Mg", "4a", 0, 0.4037, 0.1381], ["P", "4a", 0, 0.1785, 0.7039], ["P", "4a", 0, 0.4456, 0.8125]], "relaxed_in": "r²SCAN+rVV10", "starting_structure": "a calculated one, made by putting other elements into a structure from the Materials Project or the Crystallography Open Database and relaxing it with the learned potential PET-OMat"}, "values": {"largest_r_pm_per_V": 2.82, "largest_n3r_pm_per_V": 57.9, "largest_n3r_over_the_permittivity_along_the_field_pm_per_V": 3.91, "of_the_largest_r": {"light_polarised": "along c", "field": "along c", "electrons_part_pm_per_V": 0.14, "ions_part_pm_per_V": 2.69, "clamped_permittivity_along_the_field": 14.8, "vibrations_that_give_most": [{"frequency_cm-1": 173, "part_pm_per_V": 1.34, "kinetic_energy": "63% on P, 20% on Sr and 10% on Mg"}, {"frequency_cm-1": 216, "part_pm_per_V": 0.68, "kinetic_energy": "69% on P and 25% on Mg"}, {"frequency_cm-1": 108, "part_pm_per_V": 0.44, "kinetic_energy": "51% on Sr and 43% on Ba"}]}, "r_pm_per_V": {"r33": -2.82, "r23": 1.95, "r42": 1.33, "r13": 1.14, "r51": 0.93}, "electrons_parts_pm_per_V": {"r33": -0.14, "r23": 0.59, "r42": 0.55, "r13": 0.88, "r51": 0.88}, "ions_parts_pm_per_V": {"r33": -2.69, "r23": 1.37, "r42": 0.77, "r13": 0.26, "r51": 0.05}, "refractive_indices_for_light_polarised": {"along a": 2.743, "along b": 2.661, "along c": 2.737}}, "ground_state": {"method": "r²SCAN+rVV10", "program": "dft", "energy_above_hull_meV_per_atom": 49, "magnetic_order": "none"}, "notes_on_the_results": {"notes": ["The electrons' response keeps r²SCAN's own gap, which is about 1.5 eV on its k-mesh, though a mesh can miss the band edges. The cell is clamped, as above its acoustic resonances, so the part that a piezoelectric strain adds is left out.", "The product n³r is largest for about the same light and field as r.", "The ratio of n³r to the clamped permittivity along the field is largest for about the same light and field as r.", "The remaining notes are on the crystal's structure and ground state.", "The crystal lies 49 meV per atom above another structure of this formula, one from OQMD in space group Cmc2_1 too but with its atoms arranged differently."]}, "run_times": {"this_property": ["r²SCAN DFPT Raman tensors and χ⁽²⁾ with their ground state (10 atoms, 108 k-points, 500-point k-mesh for the density and further k-points of its own for the field's response): 4.5 min on 16 vCPUs (Intel Xeon).", "r²SCAN+rVV10 finite-difference Γ-point phonons with their ground state (10 atoms, 48 k-points): 54 s on 16 vCPUs (Intel Xeon).", "r²SCAN DFPT permittivity and Born charges with their ground state (10 atoms, 48 k-points, further k-points of its own for the field's response): 23 s on 16 vCPUs (Intel Xeon).", "Together these used 92 vCPU-minutes."]}}